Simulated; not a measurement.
{"formula": "NaAg2AsCl6", "space_group": "R3", "property": "orbital make-up of the electronic states", "method": {"name": "r²SCAN+rVV10, with Löwdin's projections of the states", "program": "our DFT code", "known_error": "In our tests on 61 crystals, our DFT code and VASP agreed within 0.05 eV on a centre and 1 point on a share nine times in ten, but another choice of orbitals often changes a share by 10 to 60% of itself, and typically moves a centre by 0.1 eV, or by 0.3 for an early metal's d and 0.7 for a metal's p."}, "notes": ["Our DFT code projects the states on free atoms' orbitals, made orthogonal by Löwdin's method, and our own script averages over energy, so counts and shares are approximate.", "A shell's centre is the mean energy of the middle 80% of its filled states, over all its element's atoms, and its marks are the means around their 10% and 90% points. Its count includes its share of the bonds, so a formally empty shell has one too.", "Energies are from the valence-band top, and states are counted down to −12 eV, or −17 for As 4s, As 4p and Cl 3p. A shell may have gaps between its marks, so its centre is a mean and needn't be a level. Weight in a distant band can pull a mark far out, and the centre too.", "The shares of the highest filled and the lowest empty state are means over any states that are degenerate with them. Those within 0.3 eV can differ, since a flatter band nearby can outweigh that state.", "The rest of the states lies in shells that aren't named, such as most elements' outer s, or in no orbital, as between the atoms. Most metals' empty p shells aren't projected on, so their neighbours' counts and shares take in part of that weight.", "The remaining notes are on the crystal's structure and ground state.", "r²SCAN+rVV10 puts Cu's and Ag's filled d levels too high, so such a compound's gap is typically 1 to 2 eV too narrow, and can close."], "caution": "The crystal's structure or ground state is in some doubt; see the notes after the results.", "structure": {"cell": {"a": 6.798, "c": 17.625}, "sites": [["Na", "3a", 0, 0, 0], ["Ag", "3a", 0, 0, 0.2013], ["Ag", "3a", 0, 0, 0.7286], ["As", "3a", 0, 0, 0.512], ["Cl", "9b", 0.0032, 0.711, 0.5941], ["Cl", "9b", 0.0349, 0.3377, 0.0977]], "relaxed_in": "r²SCAN+rVV10", "starting_structure": "a calculated one from the Alexandria database"}, "values": {"filled_shells": {"Ag 4d": {"electrons_per_atom": 9.9, "centre_eV": -1.61, "lower_mark_eV": -3.2, "upper_mark_eV": -0.3}, "As 4s": {"electrons_per_atom": 2.0, "centre_eV": -9.48, "lower_mark_eV": -15.4, "upper_mark_eV": -0.8}, "As 4p": {"electrons_per_atom": 2.2, "centre_eV": null, "lower_mark_eV": null, "upper_mark_eV": -3.2}, "Cl 3p": {"electrons_per_atom": 5.5, "centre_eV": -2.66, "lower_mark_eV": -4.6, "upper_mark_eV": -0.6}}, "shares_within_0.3_eV_of_the_valence_band_top_percent": {"Ag 4d": 49, "Cl 3p": 47, "As 4s": 2, "the rest": 1}, "shares_within_0.3_eV_of_the_conduction_band_bottom_percent": {"As 4p": 54, "Cl 3p": 26, "the rest": 19}, "shares_of_the_highest_filled_state_percent": {"Ag 4d": 50, "Cl 3p": 49, "the rest": 1}, "shares_of_the_lowest_empty_state_percent": {"As 4p": 47, "Cl 3p": 21, "As 4s": 1, "the rest": 31}}, "ground_state": {"method": "r²SCAN+rVV10", "program": "our DFT code", "energy_above_hull_meV_per_atom": 62, "magnetic_order": "none"}, "notes_on_the_results": {"notes": ["Part of As 4p lies far down, among the s bands, which pull its lower mark down to −15.0 eV, and can pull its centre too, which comes out at −5.77 eV, so neither is given as a value.", "The remaining notes are on the crystal's structure and ground state.", "The crystal's relaxation moved far from the starting structure."]}, "run_times": {"this_property": ["Our DFT code, r²SCAN+rVV10 single point with density of states (10 atoms, 5×5×5 k-mesh, 10×10×10 k-mesh for the density of states): 47 s on 16 vCPUs (Intel Xeon)."]}}